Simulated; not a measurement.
{"material": "amorphous SiO₂/largely crystalline HfO₂ with an oxide layer of Pa, at 3.6×10¹⁴ cations/cm²", "family": "thinner and thicker dipole layers between amorphous silica and largely crystalline hafnia", "design": {"dopant": "Pa", "codopant": null, "share": 50, "cations": 4}, "added_cations_1e14_per_cm2": {"Pa": 3.63}, "method": "Learned potentials made this structure. NEP89 quenched the two films, and PET-MAD relaxed them, and then, with every mass set to 25 u, melted the middle of the stack at 5000 K, held it at 3200 K for 4.5 ps, cooled it to 1400 K in 9 ps and then to 100 K, and relaxed it. r²SCAN at 500 eV (PAW, Γ point, dipole correction) then relaxed it for up to 12 steps, towards 0.12 eV/Å. Atoms tagged 0 stayed where the potentials put them, and those tagged 2 moved as one body. The undoped stacks' and crystalline oxides' values were calculated beforehand in the DFT code, with the same PAW files. A threshold shift is the vacuum step of a blank, which is the same stack with a layer of HfO₂, less this stack's. The blank's layer has as many cations as this one. What HSE06 adds to the blank is taken from a blank with eight. No cell was tested for whether bonds still join the silica to the hafnia.", "check_against_measurements": "At this dose the method failed its check. With La, Al and Y, mean shifts from the blank were 0.165 V off, where predicting no shift gives 0.166, though the three came out in the measured order. From the stack with no layer, which wasn't the check's zero, they were 0.05 V off. The measured values were interpolated or scaled from other doses, and the other elements and quantities are unchecked at this one. No measured shift was compared for Pa.", "limits": "There is no silicon channel, gate metal or fixed charge, and the layer was put at the interface by hand. The potentials have no explicit long-range electrostatics. PET-MAD's energies favour large dipoles more than r²SCAN's do, so it probably exaggerates differences between layers. The slab's free faces can set its gap. The melt's height is fixed by an assumed volume for each oxide, which the added thickness mostly repeats.", "note": "This is one small glass. Its step scatters from glass to glass by 0.6 to 1.2 V, depending on the layer, so only the mean of many is a prediction. A state's shares are as the DFT code divides it among the atoms, and another division would give other shares.", "zero_of_the_shifts": "The blank only adds HfO₂ to HfO₂, which should shift nothing, yet its vacuum step lies 0.21 ± 0.05 V from that of the stack with no layer, for an unknown cause. So the zero of these shifts is unsure by about that much, and those from the blank were mostly more negative than the measured ones.", "threshold_shift_of_all_cells_V": {"mean": -0.233, "standard_error": 0.067, "cells": 126, "mean_from_the_stack_with_no_layer": -0.027}, "r2SCAN": {"vacuum_step_hafnia_less_silica_eV": -1.306, "slab_gap_eV": 2.854, "highest_filled_state_shares": {"Si": 0.0, "O": 0.95, "Hf": 0.05, "Pa": 0.0}, "lowest_empty_state_shares": {"Si": 0.0, "O": 0.11, "Hf": 0.0, "Pa": 0.88}, "threshold_shift_V": 0.154, "largest_force_left_eV_per_angstrom": 0.082, "dopants": {"Pa": {"effective_coordination_number": 5.12, "oxygen_bond_angstrom": 2.169, "share_of_its_oxygens_on_Si": 0.33, "share_of_its_oxygens_on_Hf": 0.72}}, "Si_O_Si_bridges": 39, "oxygens_on_one_Si": 18, "O_O_bonds": 0}, "structure_from_the_learned_potentials": {"cell_angstrom": [10.5, 10.5, 28.0], "elements": "Si O O O O Si O Si O O O O O O O O Si O O O O Si Si O Si Si Si Si O O O O O O O O O Si O O O Si Si O O O Si O Si Si Si Si O O Si O O O O O O O Si Si O O Si Si O Si O O Hf O O O Hf O O Hf O Hf Hf Hf O O O Hf Hf Hf O O O O O O O O O O O Hf O Hf Hf O O O Hf Hf O Hf O Hf O O O O O Hf Hf O O O O O Hf O O O O Hf Hf O Hf O O O O O O O Hf Hf O O O Pa O O Pa O O O Pa Pa O O", "tags": "11111001100110100000000001110111011111111100100110011011011010110000000121211111112121121212121212212222112111111121222221222111221221112222122211111111111111", "positions_angstrom": [[1.678, 9.795, 11.443], [6.586, 4.73, 11.602], [8.3, 1.068, 17.413], [3.064, 6.23, 14.28], [4.208, 0.41, 10.144], [8.188, 0.898, 6.71], [1.486, 5.811, 5.061], [4.537, 1.837, 10.903], [5.675, 4.957, 14.067], [5.612, 6.841, 7.057], [10.018, 4.666, 8.32], [8.126, 3.261, 9.905], [9.166, 3.63, 13.84], [2.063, 1.444, 7.681], [8.774, 8.969, 10.277], [3.98, 1.221, 5.732], [5.26, 0.381, 6.303], [0.76, 6.857, 7.376], [5.217, 0.581, 7.903], [10.128, 4.132, 5.814], [8.543, 2.496, 7.036], [6.962, 6.324, 7.856], [1.515, 7.2, 5.97], [6.756, 0.891, 5.898], [4.861, 9.972, 9.012], [0.497, 5.484, 11.027], [9.609, 2.698, 10.386], [7.915, 8.214, 14.328], [9.312, 0.175, 5.736], [3.141, 2.456, 11.406], [9.81, 6.601, 11.131], [10.368, 1.744, 9.254], [3.102, 7.544, 6.184], [0.363, 8.918, 11.819], [5.09, 1.344, 12.371], [2.933, 8.756, 11.74], [6.256, 9.395, 9.634], [9.012, 2.088, 13.319], [1.545, 10.338, 9.9], [9.423, 1.858, 11.757], [6.518, 5.31, 9.102], [6.941, 1.802, 16.891], [1.259, 4.335, 5.774], [4.125, 8.691, 8.318], [1.411, 5.786, 9.702], [7.865, 5.227, 6.99], [2.407, 1.551, 6.05], [3.293, 1.03, 17.347], [5.469, 5.433, 12.535], [0.943, 5.465, 8.197], [9.067, 4.085, 7.069], [7.742, 9.153, 9.047], [5.532, 2.865, 10.086], [0.387, 9.993, 7.6], [9.484, 8.161, 11.501], [4.049, 10.188, 13.97], [1.448, 0.438, 5.355], [7.552, 1.447, 13.485], [5.442, 7.061, 12.505], [7.754, 7.709, 8.289], [10.457, 3.984, 10.867], [8.077, 10.421, 8.055], [6.695, 4.031, 10.132], [2.698, 5.042, 13.163], [0.643, 8.482, 5.417], [5.111, 9.277, 5.978], [0.287, 9.986, 5.977], [4.492, 8.036, 6.862], [2.027, 2.975, 5.317], [0.948, 0.635, 8.601], [1.867, 4.512, 7.277], [0.716, 6.113, 18.345], [8.536, 9.742, 21.401], [3.495, 4.197, 16.88], [4.655, 9.735, 22.887], [6.373, 0.4, 16.175], [9.808, 1.209, 18.807], [5.932, 2.232, 18.072], [8.669, 7.796, 17.487], [5.185, 3.867, 15.576], [1.948, 8.638, 14.782], [3.111, 1.734, 13.324], [0.701, 0.981, 22.498], [4.578, 0.894, 18.847], [7.42, 0.993, 21.118], [5.974, 6.312, 19.262], [0.413, 0.752, 17.156], [5.952, 0.988, 22.511], [9.261, 5.034, 15.23], [3.293, 6.226, 21.407], [9.02, 9.742, 19.13], [1.846, 9.728, 22.925], [8.799, 6.144, 19.323], [4.655, 6.23, 22.888], [2.57, 3.641, 13.946], [1.847, 6.226, 22.925], [3.46, 6.224, 19.233], [7.1, 6.242, 22.939], [1.85, 2.727, 22.924], [8.02, 6.65, 14.881], [4.705, 4.486, 20.923], [0.703, 7.979, 22.502], [4.701, 0.983, 20.926], [0.702, 4.478, 22.501], [7.28, 6.274, 17.784], [6.208, 7.926, 17.188], [4.658, 2.738, 22.88], [3.948, 5.024, 12.112], [5.963, 0.568, 14.14], [10.139, 7.797, 18.77], [1.731, 0.422, 12.594], [4.748, 8.029, 18.741], [1.392, 5.563, 12.368], [4.562, 4.649, 18.775], [9.948, 0.993, 20.914], [4.652, 2.089, 14.818], [9.952, 7.987, 20.918], [4.705, 7.978, 20.929], [9.905, 9.742, 22.872], [5.952, 4.488, 22.513], [8.538, 6.242, 21.406], [0.314, 6.248, 15.22], [7.423, 7.99, 21.121], [7.101, 2.739, 22.933], [7.098, 9.74, 22.93], [0.769, 2.726, 18.871], [10.036, 4.423, 18.626], [6.423, 8.96, 14.174], [2.174, 0.978, 21.11], [9.906, 6.236, 22.88], [8.717, 9.24, 15.368], [8.536, 2.743, 21.402], [3.291, 9.729, 21.408], [3.539, 9.632, 19.322], [7.544, 9.5, 17.387], [8.65, 4.851, 17.128], [9.95, 4.49, 20.917], [2.178, 7.977, 21.117], [7.423, 4.495, 21.122], [2.174, 4.478, 21.112], [3.651, 2.809, 19.302], [9.908, 2.738, 22.874], [5.954, 7.986, 22.516], [3.291, 2.73, 21.403], [3.57, 7.707, 17.035], [7.015, 2.976, 15.816], [5.859, 4.937, 17.186], [1.894, 6.865, 16.353], [8.604, 8.235, 12.851], [8.75, 2.853, 19.279], [0.493, 10.155, 15.211], [1.954, 1.221, 15.084], [6.047, 9.868, 18.74], [0.751, 8.531, 17.226], [3.969, 8.214, 13.522], [1.948, 2.486, 16.95], [9.943, 1.143, 14.274], [0.397, 3.895, 16.579]]}, "structure_after_r2SCAN": {"cell_angstrom": [10.5, 10.5, 28.0], "elements": "Si O O O O Si O Si O O O O O O O O Si O O O O Si Si O Si Si Si Si O O O O O O O O O Si O O O Si Si O O O Si O Si Si Si Si O O Si O O O O O O O Si Si O O Si Si O Si O O Hf O O O Hf O O Hf O Hf Hf Hf O O O Hf Hf Hf O O O O O O O O O O O Hf O Hf Hf O O O Hf Hf O Hf O Hf O O O O O Hf Hf O O O O O Hf O O O O Hf Hf O Hf O O O O O O O Hf Hf O O O Pa O O Pa O O O Pa Pa O O", "tags": "11111001100110100000000001110111011111111100100110011011011010110000000121211111112121121212121212212222112111111121222221222111221221112222122211111111111111", "positions_angstrom": [[1.653, 9.802, 11.433], [6.576, 4.71, 11.504], [8.448, 1.328, 17.126], [3.129, 6.347, 14.084], [4.182, 0.42, 10.112], [8.188, 0.898, 6.71], [1.486, 5.811, 5.061], [4.518, 1.903, 10.746], [5.7, 5.203, 13.878], [5.612, 6.841, 7.057], [10.018, 4.666, 8.32], [8.121, 3.253, 9.828], [9.309, 3.735, 13.652], [2.063, 1.444, 7.681], [8.795, 9.002, 10.244], [3.98, 1.221, 5.732], [5.26, 0.381, 6.303], [0.76, 6.857, 7.376], [5.217, 0.581, 7.903], [10.128, 4.132, 5.814], [8.543, 2.496, 7.036], [6.962, 6.324, 7.856], [1.515, 7.2, 5.97], [6.756, 0.891, 5.898], [4.861, 9.972, 9.012], [0.493, 5.488, 10.974], [9.617, 2.716, 10.294], [7.906, 8.286, 14.235], [9.312, 0.175, 5.736], [3.105, 2.488, 11.253], [9.829, 6.623, 11.035], [10.37, 1.768, 9.173], [3.102, 7.544, 6.184], [0.331, 8.945, 11.854], [5.16, 1.531, 12.199], [2.923, 8.783, 11.69], [6.256, 9.402, 9.643], [9.087, 2.188, 13.188], [1.514, 10.336, 9.899], [9.484, 1.849, 11.648], [6.497, 5.323, 9.067], [7.094, 2.059, 16.606], [1.259, 4.335, 5.774], [4.125, 8.691, 8.318], [1.449, 5.777, 9.686], [7.865, 5.227, 6.99], [2.407, 1.551, 6.05], [3.446, 1.309, 17.058], [5.454, 5.531, 12.317], [0.943, 5.465, 8.197], [9.067, 4.085, 7.069], [7.738, 9.157, 9.035], [5.5, 2.898, 9.894], [0.387, 9.993, 7.6], [9.484, 8.163, 11.447], [4.121, 10.339, 13.716], [1.448, 0.438, 5.355], [7.604, 1.604, 13.33], [5.381, 7.151, 12.194], [7.754, 7.709, 8.289], [10.444, 3.998, 10.816], [8.077, 10.421, 8.055], [6.689, 4.018, 10.035], [2.737, 5.119, 13.034], [0.643, 8.482, 5.417], [5.111, 9.277, 5.978], [0.287, 9.986, 5.977], [4.492, 8.036, 6.862], [2.027, 2.975, 5.317], [0.948, 0.635, 8.601], [1.867, 4.512, 7.277], [0.843, 6.368, 18.065], [8.684, 10.01, 21.1], [3.584, 4.445, 16.62], [4.803, 10.003, 22.586], [6.497, 0.644, 15.938], [9.956, 1.464, 18.516], [6.071, 2.501, 17.769], [8.778, 8.073, 17.248], [5.287, 4.048, 15.344], [2.1, 8.756, 14.59], [3.162, 1.815, 13.174], [0.849, 1.249, 22.197], [4.718, 1.158, 18.555], [7.569, 1.261, 20.817], [6.107, 6.587, 18.911], [0.57, 0.97, 16.891], [6.101, 1.256, 22.21], [9.43, 5.15, 15.047], [3.441, 6.494, 21.106], [9.172, 10.006, 18.846], [1.994, 9.996, 22.624], [8.927, 6.4, 19.019], [4.804, 6.498, 22.588], [2.656, 3.742, 13.869], [1.996, 6.494, 22.625], [3.584, 6.486, 18.934], [7.249, 6.51, 22.638], [1.999, 2.995, 22.624], [7.995, 6.774, 14.93], [4.854, 4.754, 20.622], [0.852, 8.247, 22.201], [4.85, 1.251, 20.625], [0.851, 4.746, 22.2], [7.403, 6.529, 17.41], [6.325, 8.222, 16.889], [4.806, 3.006, 22.579], [3.944, 5.043, 11.944], [6.022, 0.708, 13.943], [10.245, 8.055, 18.5], [1.726, 0.454, 12.56], [4.87, 8.28, 18.419], [1.361, 5.558, 12.327], [4.696, 4.915, 18.483], [10.096, 1.261, 20.613], [4.751, 2.241, 14.617], [10.101, 8.255, 20.617], [4.854, 8.246, 20.628], [10.054, 10.01, 22.571], [6.1, 4.756, 22.212], [8.687, 6.51, 21.106], [0.349, 6.534, 14.988], [7.572, 8.258, 20.82], [7.249, 3.007, 22.632], [7.246, 10.007, 22.63], [0.908, 2.987, 18.527], [10.153, 4.681, 18.375], [6.403, 9.024, 14.012], [2.323, 1.246, 20.809], [10.055, 6.504, 22.579], [8.734, 9.405, 15.122], [8.685, 3.01, 21.102], [3.44, 9.997, 21.107], [3.672, 9.893, 19.011], [7.672, 9.768, 17.151], [8.753, 5.025, 16.909], [10.098, 4.758, 20.616], [2.327, 8.245, 20.816], [7.571, 4.763, 20.822], [2.323, 4.746, 20.811], [3.792, 3.072, 19.007], [10.057, 3.006, 22.573], [6.102, 8.254, 22.215], [3.439, 2.998, 21.102], [3.711, 7.868, 16.695], [7.159, 3.226, 15.524], [5.967, 5.172, 16.882], [1.992, 6.991, 16.138], [8.541, 8.137, 12.748], [8.891, 3.103, 18.99], [0.622, 10.27, 15.016], [2.031, 1.366, 14.893], [6.174, 10.132, 18.484], [0.862, 8.746, 16.923], [4.086, 8.339, 13.396], [2.085, 2.734, 16.641], [9.986, 1.23, 14.156], [0.51, 4.197, 16.266]]}, "run_times": ["melt and quench of 2 cells with the learned potential PET-MAD, 64 runs (158 atoms): 2,570 to 5,644 s each on 4 vCPUs (AMD EPYC, Intel Xeon).", "r²SCAN relaxation, 128 runs (158 atoms): 248 to 4,506 s each on 16 vCPUs (AMD EPYC, Intel Xeon).", "HSE06 single point, 4 runs (158 atoms): 393 to 903 s each on 16 vCPUs (AMD EPYC, Intel Xeon)."]}